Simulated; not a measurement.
{"step": "Co(CO)4* → Co(CO)3* + CO*", "covered_by": "I*, 5 in the cell, or 4.3 a nm²", "face": "CoSi(100)", "about": "Part of a network of reactions for the thermal atomic layer deposition of CoSi on itself. The slab was cut from the crystal at rev-vdW-DF2's lattice (a = 4.419 Å), and is 7.5 Å thick, with its lowest 50% of atoms held and Co and Si outermost. In rev-vdW-DF2 it had the lowest surface energy, by only 1 to 3%, of 29 endings of 6 low-index faces that aren't polar, each in its smallest cell, at chemical potentials midway between those of the film's equilibria with its two neighbouring solids. In rev-vdW-DF2's tests of this slab with Cl, CO and an adatom, a finer k-mesh than the energies' moved an energy of adsorption by up to 0.008 eV (0.5%), a wider cell (where the site was the same) by 0.005 eV (0.3%), and more held layers by 0.01 eV (0.7%), where the percentages are of those energies' mean size. The clean slab has no moment in rev-vdW-DF2, but r²SCAN+rVV10 has a magnetic state that is 20 meV an atom lower, which isn't used.", "method": "Plane-wave PAW DFT in our DFT code. rev-vdW-DF2 made the structures and vibrations, from starts that learned potentials proposed, and r²SCAN+rVV10, optB88-vdW and RPBE are single points on those structures. optB88-vdW is close kin to rev-vdW-DF2, so their agreement shows little. RPBE has no dispersion, so it binds large fragments too weakly, to the slab and to each other. A star marks what is adsorbed. Energies are electronic, with no zero-point energy unless they say so. PET-MAD ran with D3 dispersion. The slab is Co48Si48, with its lowest 48 atoms held, in a cell of 1.17 nm² by 25 Å, with a dipole correction. Its k-mesh is 2×2 shifted for structures and 3×3 for energies, which are extrapolated from a Gaussian smearing of 0.2 eV. Each energy had a search for lower electronic states. rev-vdW-DF2's also tested for a magnet, and the other methods have spin only where it found one. In a bond or a structure the slab's atoms are marked (s) and the layer's (l), and z is from the slab's highest atom under the layer alone. Atoms count as bonded within 1.22 times the sum of their covalent radii plus 0.1 Å, and hollows of different stacking aren't told apart. Wavenumbers are with the slab held still, so by the reduced mass the stretch of a bond to one of its atoms is too low, by up to about half where that atom is much the lighter. The layer is held still too, so the stretch of a heavy atom's bond to one of its light atoms can be several times too low. The layer's copies are spectators, and whatever the equation names is added to them. Every structure has that same count, which stay whole on the slab but are arranged anew, and its energy is taken against the layer alone, as its own search arranged it, which needn't be the lowest way. What is added can squeeze the spectators into the rest of a small cell, which can cost more than on a wide face at this coverage. Only a metal atom that is added, bare or in a complex, may bond to spectators, and not if one of its ligands is their like. Any other bond to one counts as another species, and so as another step. Whether such a layer would form, or last at a process's temperature, isn't tested here. Each reactant and product is at its lowest found, in a cell of its own with the whole layer. But Co(CO)4* was sought by landing the free molecule, so a lower form may lie behind a barrier. A path may pass through such a form, and the values still count from the given one.", "the_layer_alone_in_rev-vdW-DF2": {"copies_by_their_bonds": {"I to 1 Co and 1 Si": 5}}, "search": "The learned potential PET-MAD began 18 scans and 40 guesses with the bonds half made, tried tops in 64 further arrangements of the spectators, and refined the lowest. DFT tried 3 of its lowest paths, and a lower one may exist. Moves between sites, of the spectators too, are taken to be faster than the step.", "known_errors": ["Against 15 barriers of small molecules on Ru, Rh, Ir and NiAl, derived from measurements (three are those of functionals that match molecular beams, one of them RPBE), the mean absolute error was 0.41 eV (46% of the mean size) in rev-vdW-DF2, 0.50 (55%) in r²SCAN+rVV10, 0.35 (39%) in optB88-vdW and 0.16 (18%) in RPBE. On average rev-vdW-DF2 put the 7 from the gas 0.56 eV (77%) too low, the 5 splittings on the surface 0.29 eV (31%) too low and the 3 recombinations 0.28 eV (22%) too high. In rev-vdW-DF2, 29 differences between them of over 0.2 eV (0.87 on average) were 58% off, and 86% had the right sign. So rev-vdW-DF2 missed our pass mark (0.2 eV and 25%, with differences under 50% off and 85% right in sign). RPBE met it. Trends between faces are barely tested. No measured case had a halogen, a precursor or a large ligand, or was on Mo or a silicide.", "In all 26 whole reactions that were checked against tabulated enthalpies (of metal halides, carbonyls and RuO₄), all four methods put the way from the gaseous precursor to the film too far uphill, by a mean 1.6 to 1.9 eV a molecule (47% to 57% of the mean size). Their spread doesn't show this error, and how it's shared among the steps is unknown.", "That check is of clean faces. Among spectators only two values were checked, water's binding among O on Ru and CO's barrier to burning among O on Rh (with 0.44 of a layer, against the measured 0.5), and the mean absolute error was 0.18 eV (20% of the mean size) in rev-vdW-DF2, 0.33 (37%) in r²SCAN+rVV10, 0.18 (21%) in optB88-vdW and 0.27 (30%) in RPBE. These are too few for a pass.", "A lower arrangement may exist. A fragment that is no step's reactant has seldom had such a start.", "Of 161 random states and tops on covered faces, a search twice as long from another seed found one lower by over 0.1 eV for 29 (18%), by 1.12 eV at most, and only a higher one for 25. It found one for 1 of the 2 that had none.", "In 14 random cases with no spin in the narrower cells, VASP's r²SCAN+rVV10 gave the saddles' heights over their two ends within 0.008 eV of this program's on average (1.0% of their mean size), and 0.04 eV at worst."], "outcome": "The top is a saddle that was converged on DFT's forces, with a negative curvature along its mode. DFT relaxations from its two sides gave the structures before and after it. Those could stop at 0.05 eV/Å, so either may be a shelf and no true minimum. The Co–C distance is already 2.57 Å in the minimum before this saddle, which is past what counts as a bond. ", "entrance": "PET-MAD pressed the molecule through the layer onto the slab and lifted it off in several ways, and DFT relaxed only the highest point of the lowest one or two, with the height of its centre held and springs that keep its bonds from stretching far, which can raise it. A point whose layer then moved by over 0.8 Å is passed over, so the easiest way in may be lower. It lay 3.6 Å from the slab, and at -0.24 eV against the free molecule in rev-vdW-DF2. So no clear barrier over the gas was seen, but the potential may hide one further in.", "in_rev-vdW-DF2": {"apart": {"Co(CO)4*": "Co to 1 Co and 1 Si; C to 1 Co"}, "along_the_path": {"before": {"eV_against_the_top_on_the_structures_mesh": -0.04, "parting_Co1–C4_Å": 2.57, "bonded": "Co to 2 Co and 1 Si; C to 1 Co (×2)"}, "top": {"eV_against_the_top_on_the_structures_mesh": 0.0, "parting_Co1–C4_Å": 2.69, "bonded": "Co to 2 Co and 1 Si; C to 1 Co (×2)"}, "after": {"eV_against_the_top_on_the_structures_mesh": 0.0, "parting_Co1–C4_Å": 2.73, "bonded": "Co to 2 Co and 1 Si; C to 1 Co (×2)"}}, "at_the_top": {"bonds_to_the_slab_Å": {"Co1–Si(s)": [2.22], "Co1–Co(s)": [2.59, 2.69], "C4–Co(s)": [1.76], "C8–Co(s)": [1.86]}, "own_bonds_Å": {"Co1–C2": 1.79, "C2–O3": 1.15, "C4–O5": 1.16, "Co1–C6": 1.76, "C6–O7": 1.15, "Co1–C8": 1.97, "C8–O9": 1.18}, "bader_charge_e": -0.59, "bader_charges_e": {"Co1": 0.36, "C2": 0.9, "O3": -1.12, "C4": 0.86, "O5": -1.12, "C6": 0.97, "O7": -1.1, "C8": 0.77, "O9": -1.11}, "work_function_eV": {"the_layer_alone": 5.22, "with_it": 5.5}, "wavenumbers_cm-1": "57 82 90 98 99 106 112 122 140 190 246 348 369 388 397 413 420 439 463 492 502 521 545 1822 1949 1973 2023", "to_the_nearest_spectators_Å": ["O9–I(l) 3.20", "O9–I(l) 3.42", "O7–I(l) 3.56"], "structure_Å": "Co1 0.00 0.00 1.59; C2 0.85 1.19 2.62; O3 1.31 1.83 3.46; C4 -2.14 1.62 1.78; O5 -2.40 1.83 2.89; C6 -0.90 -0.82 2.86; O7 -1.36 -1.36 3.77; C8 1.41 -1.36 1.79; O9 2.01 -1.66 2.75; Co(s) 0.47 0.79 -0.94; Si(s) -1.13 -0.82 -0.13; Co(s) 1.13 -1.69 -0.02; Co(s) -2.00 1.40 0.04; I(l) 2.85 -4.72 2.30; I(l) 4.60 0.53 2.29; I(l) -4.64 -1.48 2.39"}}, "notes": ["The clean face's top is no saddle.", "Where a top lies below the reactants or the products, the barrier is only the rise to the higher of those."], "doubts": ["Some of these results are doubtful; see the notes after them."], "notes_on_the_results": {"doubts": ["On PET-MAD 12 of 56 starts of Co(CO)4* broke up, so it may split where it reaches the slab, as most of those starts put it in a ready hole in the layer. Its state is only the lowest that stayed whole.", "On a rigid slab the saddle has no imaginary mode, so its lowest one is left out of the rates."]}, "run_times": ["a search for a fragment's layers with the learned potential PET-MAD (108 atoms): 1,968 s on 16 vCPUs (AMD EPYC).", "anneals by molecular dynamics, and relaxations with a learned potential, and not DFT (101 atoms): 104 s on one shared H100.", "relaxations with a learned potential, and not DFT (101 atoms): 1 s on one shared H100.", "rev-vdW-DF2 relaxation of a slab in our DFT code, 5 runs (101 atoms): 81 to 108 s each on 16 vCPUs (AMD EPYC, Intel Xeon).", "rev-vdW-DF2 single point on a slab in our DFT code, with a search for lower electronic states, 4 runs (101 to 110 atoms): 43 to 1,039 s each on 16 vCPUs (AMD EPYC, Intel Xeon).", "a search for a fragment's poses with the learned potential PET-MAD (105 atoms): 2,610 s on 16 vCPUs (AMD EPYC).", "a search for a step's saddles with the learned potential PET-MAD, 2 runs (105 to 110 atoms): 2,529 to 3,470 s each on 16 vCPUs (AMD EPYC, Intel Xeon).", "a search for a fragment's poses among spectators with the learned potential PET-MAD (110 atoms): 1,250 s on 16 vCPUs (AMD EPYC).", "rev-vdW-DF2 search for a saddle and its ends in our DFT code, with the learned potential PET-MAD choosing the steps, 3 runs (110 atoms): 236 to 3,573 s each on 16 vCPUs (AMD EPYC, Intel Xeon).", "r²SCAN+rVV10 single point on a slab in our DFT code, with a search for lower electronic states, 2 runs (101 to 110 atoms): 154 to 690 s each on 16 vCPUs (AMD EPYC, Intel Xeon).", "optB88-vdW single point on a slab in our DFT code, with a search for lower electronic states, 2 runs (101 to 110 atoms): 51 to 87 s each on 16 vCPUs (AMD EPYC).", "RPBE single point on a slab in our DFT code, with a search for lower electronic states, 2 runs (101 to 110 atoms): 52 to 83 s each on 16 vCPUs (AMD EPYC, Intel Xeon).", "rev-vdW-DF2 force constants of an adsorbate by finite differences in our DFT code, 2 runs (110 atoms): 413 to 780 s each on 16 vCPUs (AMD EPYC)."]}